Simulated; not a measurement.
{"film": "amorphous InGaZnO₄ of low density (4.75 g/cm³)", "defect": "one H in an oxygen vacancy", "method": "Plane-wave PAW DFT in VASP 6.6.1, with the potentials In_d, Ga_d_GW, Zn, O and H, at 450 eV, in a periodic amorphous cell of about 72 metal atoms, made self-consistent at the one k-point (¼, ¼, ¼). Each run begins with a rough one in PBEsol, which in a charged cell gives a BRMIX warning, as it starts from neutral atoms. Every run is a single point at a structure that r²SCAN relaxed in our DFT code, in a cell that a learned potential had quenched. A defect's structure is a minimum from a search about one site. It needn't be the lowest there, nor its charge the stable one. The cell has one defect for about 100 O, and a uniform background cancels any charge. Its O are matched to the perfect film's by the least movement, which also names any vacant site, and a distance from the defect is from the nearest of that site and its H. r²SCAN and LAK are meta-GGAs, and HSE06 is a screened hybrid. A shift is a core electron's binding energy, as XPS sees it, less its element's mean in the perfect cell. An initial-state shift has no hole, and is that of the depth of r²SCAN's 1s level, for the metals too. A shift with the hole comes from the cost in total energy of taking an electron from one atom's O 1s, In 3d, Ga 2p or Zn 2p shell and out of the cell, while the valence electrons relax, without spin, and the atoms and the other core electrons are held. That cost less the 1s level's depth is set against its mean over eight O, or two atoms of that metal, drawn at random from the perfect cell, and the difference is added to the initial-state shift. A defect's cell is aligned with the perfect one on the levels of the half of the atoms that lie furthest from the defect. The atoms described are any hydroxyl's O, the nearest metal to any H on metal and, where electrons are trapped, the nearby metal or pair of metals whose spheres gain most s electrons in r²SCAN. Beside an H, those must also match the metals that hold the electrons in our DFT code. If that leaves no O or no metal, the most changed one is added, which is that within 4 Å whose 1s level the defect moves most, up or down. In, Ga and Zn count as bonded to O within 2.65, 2.35 and 2.5 Å, and to H within 2.45, 2.2 and 2.25, and H to O within 1.3.", "film's_making": "The film is modelled by 8 cubic, periodic and stoichiometric cells of 168 atoms, with no surface and no hydrogen of their own. A learned potential cooled each from a melt, at 10 K/ps from 1,900 to 700 K, in a swollen box that it then released, which left it less dense, with wider voids. r²SCAN relaxed the cells to zero pressure, though a cube keeps a shear stress of about 1 GPa, and aged them: it put a vacancy (neutral, and +2) or a proton at each O, or a hydride beside each metal atom, relaxed, undid that and relaxed again, and kept any form that was over 0.04 eV lower with no O–O or metal–metal bond. A wider search can still find lower ones. A sputtered or ALD film isn't made so, and its structure may differ.", "known_errors": "An initial-state shift can have the wrong sign beside a defect: in our first 450 or so defects, r²SCAN's hole added 0.4 to 1.0 eV at a hydroxyl, and took 0.3 to 1.0 eV from a metal with trapped electrons, 0.2 ± 0.1 from a hydride's metal and 0.1 ± 0.2 from an O beside a vacancy. Beside a charged defect that was alone, with no free carriers, the shifts would be roughly 0.2 eV higher for each positive charge and lower for each negative one, which can be 100% of them, and that isn't added. The few drawn atoms leave the zero of the shifts with a hole unsure by about 0.04 eV, or 8% of a shift of 0.5 eV. In five defects' cells, a cutoff of 600 eV or four k-points moved r²SCAN's shifts by at most 0.01 eV, or 2% of their mean size. Between gases, such shifts were within about 5% of those of PySCF with all electrons, though each metal had only two or three gases. No larger cell was tried, and no second code has repeated a film.", "lab_check": "Against hydroxyls' measured O 1s shifts in eight crystalline hydroxides and oxyhydroxides, r²SCAN's were 14% (0.16 eV) off on average, mostly too small, which passes our bar of 25%. LAK's and HSE06's were 12% off. In amorphous InGaZnO₄, ZnGa₂O₄ and ZnAl₂O₄, seven separations of O 1s from a metal's line, less the same in that metal's own oxide, were 92% (0.23 eV) off in r²SCAN, which misses that bar, though the sources themselves scatter by 0.1 to 0.3 eV. The shifts of metal–metal bonds in GaSe and InSe had the right sign and were 33% too small, but are too few for a test. No shift at a vacancy or a hydride was checked.", "series": "XPS shifts: single H atoms in oxygen vacancies in amorphous InGaZnO₄ of low density (4.75 g/cm³)", "cell": {"name": "cell 2, site 110", "atoms_with_no_defect": "In24 Ga24 Zn24 O96", "side_Å": 13.91, "film's_density_g/cm³": 4.75}, "charge": "+1", "hydrogen_is": "H on metal", "metals_about_the_vacant_site_in_the_perfect_film": "In2Ga", "atoms_within_4_Å_of_the_defect_or_described_below,_by_their_numbers_in_this_cell,_xyz_in_Å": "the vacant site: 0.58 0.52 -0.40; H 167: 0.00 0.00 0.00; Ga 40: 0.67 0.42 1.38; O 161: 1.03 0.06 -2.51; O 130: 2.16 1.48 0.92; In 14: -1.00 0.47 -2.05; In 15: 2.88 0.62 -0.90; O 86: -1.52 1.98 -0.71; O 72: 1.51 -1.07 2.00; O 123: -2.19 -1.26 -1.33; O 102: -0.43 1.14 2.65; O 108: 2.66 -1.48 -1.04; Zn 70: 2.05 -2.40 0.69; Ga 43: 1.55 -1.74 -2.53; Zn 48: -3.02 -1.24 0.39; O 148: 2.86 2.22 -2.22; In 3: -1.12 -3.06 -0.87; Zn 53: -0.63 3.50 -1.49; O 89: -0.44 2.30 -3.24; O 143: -3.33 0.62 1.26; O 101: 0.58 -3.56 0.30; Ga 39: -2.24 1.44 2.63; O 125: -2.14 -2.96 1.00; In 11: 1.60 1.72 -3.85; Ga 42: -3.08 2.29 0.25; O 110: 0.20 -2.95 -2.50", "atoms": [{"line": "O 1s of atom 161", "is": "the most changed O within 4 Å", "neighbours_(and_how_many_O_each_metal_has)": "Ga at 1.88 Å (4 O), In at 2.12 Å (5 O), In at 2.20 Å (5 O), In at 2.51 Å (5 O)", "from_the_defect_Å": 2.2, "in_the_perfect_film": "Ga at 1.82 Å (4 O), In at 2.10 Å (5 O), In at 2.13 Å (6 O)", "moved_from_there_Å": 0.6, "initial-state_shift_in_r²SCAN_eV": 0.82, "of_which_the_change_from_the_perfect_film_eV": 1.0, "shift_with_the_hole_eV": {"r²SCAN": 0.64, "LAK": 0.65, "HSE06": 0.7}}, {"line": "Ga 2p of atom 40", "is": "the nearest metal to an H on metal", "neighbours": "O at 1.82, 1.83 and 1.89 Å; H at 1.59 Å; nearest metal In at 3.19 Å", "from_the_defect_Å": 1.59, "in_the_perfect_film": "O at 1.82, 1.82, 1.83 and 1.88 Å; nearest metal In at 2.92 Å", "moved_from_there_Å": 0.17, "initial-state_shift_in_r²SCAN_eV": 0.3, "of_which_the_change_from_the_perfect_film_eV": 0.37, "shift_with_the_hole_eV": {"r²SCAN": 0.14, "LAK": 0.14, "HSE06": 0.16}}], "other_atoms_within_4_Å": {"columns": "the atom (and its neighbours), its distance from the defect in Å, its initial-state shift in r²SCAN, and the change in that from the perfect film, in eV", "rows": ["O 130 (InGa2) 2.28 0.81 0.59", "In 14 (5 O and 1 H, was 6 O) 2.28 0.65 0.70", "In 15 (5 O) 2.36 0.89 0.54", "O 86 (InGaZn) 2.58 0.46 0.48", "O 72 (InGaZn) 2.72 -0.15 0.09", "O 123 (In2GaZn) 2.86 0.69 0.08", "O 102 (Ga2Zn) 2.92 0.58 -0.04", "O 108 (In2GaZn) 2.95 0.61 0.23", "Zn 70 (4 O) 3.23 -0.17 0.06", "Ga 43 (4 O) 3.25 0.33 0.43", "Zn 48 (4 O) 3.29 0.44 0.00", "O 148 (In3) 3.38 0.75 0.21", "In 3 (5 O) 3.38 0.04 0.02", "Zn 53 (4 O) 3.40 0.42 0.21", "O 89 (In2GaZn) 3.50 0.49 0.35", "O 143 (Ga3Zn) 3.61 1.26 0.01", "O 101 (InZn3) 3.62 -0.12 0.07", "Ga 39 (4 O) 3.75 0.58 -0.01", "O 125 (In2Zn2) 3.78 -0.22 0.04", "In 11 (5 O) 3.78 0.36 0.38", "Ga 42 (4 O) 3.85 0.59 0.15", "O 110 (In2Ga) 3.87 0.06 0.18"]}, "initial-state_shifts_in_r²SCAN_of_the_cell's_95_O": {"mean_change_from_the_perfect_film_of_the_13_within_4_Å_eV": 0.25, "greatest_eV": {"here": 1.26, "at_the_same_sites_in_the_perfect_film": 1.26}, "number_over_+0.8_eV": {"here": 5, "at_the_same_sites_in_the_perfect_film": 3}}, "rough_addition_to_the_shifts_beside_the_defect_if_it_were_alone,_with_no_background_or_free_carriers,_as_a_point_charge_in_the_film's_calculated_static_permittivity_eV": 0.31, "mean_seconds_for_one_hole_on_16_vCPUs,_with_the_last_two_starting_from_r²SCAN's_orbitals": {"the start in PBEsol": 264, "r²SCAN": 404, "LAK": 561, "HSE06": 2529}, "run_times": ["r²SCAN ground state, with core levels and field gradients, in VASP, 2 runs (168 atoms): 542 to 914 s each on 16 vCPUs (AMD EPYC, Intel Xeon).", "single points with a core hole in r²SCAN, then LAK, then HSE06, in VASP, 2 runs (168 atoms): 3,722 to 3,798 s each on 16 vCPUs (AMD EPYC, Intel Xeon).", "LAK ground state, with core levels and field gradients, in VASP (168 atoms): 882 s on 16 vCPUs (AMD EPYC).", "HSE06 ground state, with core levels and field gradients, in VASP (168 atoms): 4,598 s on 16 vCPUs (Intel Xeon)."]}